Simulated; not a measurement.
{"step": "Al(Cp)* → Al* + (Cp)*", "abbreviations": {"Cp": "cyclopentadienyl, C5H5"}, "face": "θ-CuAl₂(001)", "about": "Part of a network of reactions for the thermal atomic layer deposition of CuAl2 on itself. The slab was cut from the crystal at rev-vdW-DF2's lattice (a = 6.044, c = 4.870 Å), and is 7.1 Å thick, with its lowest 55% of atoms held and Al outermost. In rev-vdW-DF2 it had the lowest surface energy of 29 endings of 9 low-index faces that aren't polar, each in its smallest cell, at chemical potentials midway between those of the film's equilibria with its two neighbouring solids. In rev-vdW-DF2's tests of this slab with Cl, CO and an adatom, a finer k-mesh than the energies' moved an energy of adsorption by up to 0.07 eV (5.8%), a wider cell (where the site was the same) by 0.02 eV (1.8%), and more held layers by 0.10 eV (8.0%), where the percentages are of those energies' mean size. The film is taken to be this form of the crystal, though it may grow in another, or be amorphous.", "method": "Plane-wave PAW DFT in our DFT code. rev-vdW-DF2 made the structures and vibrations, from starts that learned potentials proposed, and r²SCAN+rVV10, optB88-vdW and RPBE are single points on those structures. optB88-vdW is close kin to rev-vdW-DF2, so their agreement shows little, and RPBE has no dispersion, so it binds large fragments too weakly. A star marks what is adsorbed. Each fragment is alone in its cell on a clean face, where a film that grows is crowded and rough. Energies are electronic, with no zero-point energy unless they say so. The slab is Al64Cu24, with its lowest 48 atoms held, in a cell of 1.46 nm² by 25 Å, with a dipole correction. Its k-mesh is 3×3 for structures and 3×3 for energies, which are extrapolated from a Gaussian smearing of 0.2 eV. Each energy had a search for lower electronic states. rev-vdW-DF2's also tested for a magnet, and the other methods have spin only where it found one. Wavenumbers are with the slab held still, so by the reduced mass the stretch of a bond to one of its atoms is too low, by up to about half where that atom is much the lighter. Reactants and products are each at their lowest found, and apart, from runs that aren't among those timed here. Free molecules and solids were relaxed in rev-vdW-DF2 too, in cells and meshes of their own, and each method has one cutoff for them and the slab. Atoms count as bonded within 1.22 times the sum of their covalent radii plus 0.1 Å, and hollows of different stacking aren't told apart.", "search": "The learned potential PET-MAD began 32 scans, and refined the lowest, which it also tried at 24 other places. Another learned potential climbed from 32 copies of the lowest tops. DFT tried 3 of the lowest paths, and a lower one may exist. Moves between sites and conformers are taken to be faster than the step. One calculator jumped between all these structures, which is the likely cause of any warning on its trajectory's energy.", "known_errors": ["Against 15 barriers of small molecules on Ru, Rh, Ir and NiAl, derived from measurements (three are those of functionals that match molecular beams, one of them RPBE), the mean absolute error was 0.41 eV (46% of the mean size) in rev-vdW-DF2, 0.50 (55%) in r²SCAN+rVV10, 0.35 (39%) in optB88-vdW and 0.16 (18%) in RPBE. On average rev-vdW-DF2 put the 7 from the gas 0.56 eV (77%) too low, the 5 splittings on the surface 0.29 eV (31%) too low and the 3 recombinations 0.28 eV (22%) too high. In rev-vdW-DF2, 29 differences between them of over 0.2 eV (0.87 on average) were 58% off, and 86% had the right sign. So rev-vdW-DF2 missed our pass mark (0.2 eV and 25%, with differences under 50% off and 85% right in sign). RPBE met it. Trends between faces are barely tested. No measured case had a halogen, a precursor or a large ligand, or was on Mo or a silicide.", "In all 26 whole reactions that were checked against tabulated enthalpies (of metal halides, carbonyls and RuO₄), all four methods put the way from the gaseous precursor to the film too far uphill, by a mean 1.6 to 1.9 eV a molecule (47% to 57% of the mean size). Their spread doesn't show this error, and how it's shared among the steps is unknown.", "A random 162 steps were searched again on PET-MAD alone, about three times as hard and from another seed. In rev-vdW-DF2 its top was over 0.1 eV lower (about 14% of a typical barrier) in 24, and that much higher in 11. Only 10 of the lower ones were converged saddles that lead to the products, and those were at most 0.5 eV lower.", "As a test of the program alone, VASP made r²SCAN+rVV10 single points on the same structures for 1099 steps of smaller fragments without spin. Its barriers differed from our DFT code's by a mean 0.004 eV (0.6% of their mean size), and by at most 0.03."], "outcome": "In DFT a rough band between a minimum of the reactants and one of the products showed no saddle above both, so the top is the highest minimum on it.", "top_above_the_reactants_eV": {"optB88-vdW": 0.6, "RPBE": 0.98}, "top_above_the_free_molecule_eV": {"r²SCAN+rVV10": -0.87, "optB88-vdW": -0.69, "RPBE": 0.13, "signs": "differ, but only by RPBE's"}, "reaction_energy_eV": {"rev-vdW-DF2": -0.37, "r²SCAN+rVV10": -0.28, "optB88-vdW": -0.37, "RPBE": -0.07, "range": "0.30 eV, 110% of their mean size (0.09 eV without RPBE)", "signs": "agree"}, "rates": {"about": "By transition-state theory, at kT/h over the highest in free energy of the top and the two sides, with no tunnelling, diffusion or count of equivalent paths. Where two fragments meet, a constant is per site, and is to be multiplied by both coverages. The adsorbate's atoms vibrate harmonically on a rigid slab, with imaginary modes and those under 50 cm⁻¹ raised to that, which understates the entropy of what is loosely bound.", "°C": [200, 300, 400], "forward": {"rev-vdW-DF2_zero_point_change_to_the_top_eV": -0.08, "rev-vdW-DF2_prefactor_over_the_top_at_300_°C_per_s": "7.2e+11", "log10_rate_constant_per_s": {"rev-vdW-DF2": [6.2, 7.3, 8.0], "r²SCAN+rVV10": [5.5, 6.6, 7.5], "optB88-vdW": [6.3, 7.4, 8.1], "RPBE": [2.2, 3.9, 5.2], "range": [4.1, 3.5, 2.9], "range_without_RPBE": [0.8, 0.8, 0.6]}}, "backward": {"rev-vdW-DF2_zero_point_change_to_the_top_eV": -0.05, "rev-vdW-DF2_prefactor_over_the_top_at_300_°C_per_s": "1.8e+12", "log10_rate_constant_per_s": {"rev-vdW-DF2": [2.2, 4.0, 5.3], "r²SCAN+rVV10": [2.5, 4.3, 5.5], "optB88-vdW": [2.4, 4.2, 5.4], "RPBE": [1.4, 3.4, 4.8], "range": [1.1, 0.9, 0.7], "range_without_RPBE": [0.3, 0.3, 0.2]}}, "from_the_gas": {"about": "Of an ideal gas that is trapped at every collision, and then either leaves or takes this step, on 15 sites a nm².", "collisions_per_site_and_s_at_10_Pa": [8400.0, 7600.0, 7100.0], "log10_chance_per_collision": {"rev-vdW-DF2": [0.0, 0.0, 0.0], "r²SCAN+rVV10": [0.0, 0.0, 0.0], "optB88-vdW": [0.0, 0.0, 0.0], "RPBE": [-5.4, -5.0, -4.7], "range": [5.4, 5.0, 4.7], "range_without_RPBE": [0.0, 0.0, 0.0]}}}, "in_rev-vdW-DF2": {"apart": {"Al(Cp)*": "Al to 3 Al", "Al*": "Al to 4 Al and 1 Cu", "(Cp)*": "C to 1 Al"}, "along_the_path": {"before": {"eV_against_the_top_on_the_structures_mesh": 0.0, "parting_Al1–C8_Å": 2.23, "bonded": "Al to 4 Al and 1 Cu; C to 1 Al (×2)"}, "top": {"eV_against_the_top_on_the_structures_mesh": 0.0, "parting_Al1–C8_Å": 2.23, "bonded": "Al to 4 Al and 1 Cu; C to 1 Al (×2)"}, "after": {"eV_against_the_top_on_the_structures_mesh": -0.75, "parting_Al1–C8_Å": 3.87, "bonded": "Al to 4 Al and 1 Cu; C to 1 Al (×2)"}}, "at_the_top": {"bonds_to_the_slab_Å": {"Al1–Cu(s)": [2.57], "Al1–Al(s)": [2.7, 2.71, 2.72, 2.73], "C2–Al(s)": [2.1], "C10–Al(s)": [2.07]}, "own_bonds_Å": {"C2–C4": 1.47, "C4–C6": 1.36, "Al1–C8": 2.23, "C6–C8": 1.47, "C2–C10": 1.55, "C8–C10": 1.54}, "bader_charge_e": -1.04, "bader_charges_e": {"Al1": 0.6, "C2": -0.54, "C4": -0.05, "C6": -0.06, "C8": -0.48, "C10": -0.58}, "work_function_eV": {"clean": 4.06, "with_it": 3.98}, "d_band_centre_of_the_bonded_atoms_when_clean_eV": -3.8, "largest_move_of_a_slab_atom_Å": 0.48, "wavenumbers_cm-1": "56 99 144 161 193 204 223 276 310 478 540 657 718 771 791 843 888 903 933 979 1006 1017 1092 1137 1198 1222 1328 1507 2874 2917 2950 3073 3094", "structure_Å": "Al1 0.00 0.00 1.49; C2 -4.09 -1.08 2.20; H3 -5.11 -0.95 2.61; C4 -3.21 -1.94 3.01; H5 -3.49 -2.94 3.35; C6 -2.01 -1.35 3.25; H7 -1.19 -1.83 3.80; C8 -1.91 -0.02 2.64; H9 -1.55 0.78 3.30; C10 -3.32 0.26 2.07; H11 -3.80 1.05 2.69; Cu(s) 0.25 -0.04 -1.06; Al(s) -1.78 -1.13 -0.20; Al(s) -0.56 2.20 0.00; Al(s) 1.33 -2.02 0.27; Al(s) 2.25 0.95 0.26; Al(s) -4.59 -1.97 0.38; Al(s) -3.69 0.97 0.16"}}, "notes": ["No barrier was sought between the gas and its adsorbed state."], "run_times": ["a search for a fragment's poses with the learned potential PET-MAD (99 atoms): 505 s on 16 vCPUs (AMD EPYC).", "a search for a step's saddles with the learned potential PET-MAD (99 atoms): 1,821 s on 16 vCPUs (AMD EPYC).", "rev-vdW-DF2 search for a saddle and its ends in our DFT code, with the learned potential PET-MAD choosing the steps, 2 runs (99 atoms): 325 to 2,376 s each on 16 vCPUs (AMD EPYC).", "rev-vdW-DF2 relaxation of a slab in our DFT code (88 atoms): 45 s on 16 vCPUs (AMD EPYC).", "rev-vdW-DF2 single point on a slab in our DFT code, with a search for lower electronic states, 3 runs (88 to 99 atoms): 29 to 246 s each on 16 vCPUs (AMD EPYC).", "r²SCAN+rVV10 single point on a slab in our DFT code, with a search for lower electronic states, 2 runs (88 to 99 atoms): 112 to 148 s each on 16 vCPUs (AMD EPYC).", "optB88-vdW single point on a slab in our DFT code, with a search for lower electronic states, 2 runs (88 to 99 atoms): 32 to 45 s each on 16 vCPUs (AMD EPYC).", "RPBE single point on a slab in our DFT code, with a search for lower electronic states, 2 runs (88 to 99 atoms): 34 to 48 s each on 16 vCPUs (AMD EPYC).", "searches for saddles and their ends with a learned potential, and not DFT (99 atoms): 35 s on one shared H100.", "rev-vdW-DF2 force constants of an adsorbate by finite differences in our DFT code, 2 runs (99 atoms): 1,425 to 1,541 s each on 16 vCPUs (Intel Xeon)."]}